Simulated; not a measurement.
{"formula": "Zn2TiO4", "space_group": "P4_322", "property": "point defect", "of": {"defect": "interstitial H"}, "method": {"name": "HSE06 supercell at one k-point, with the atoms held where r²SCAN left them after a search in PBEsol, and corrected for its size", "program": "VASP 6.6.1, with our DFT code for the band gap and the permittivities, and pydefect 0.10.1 for the correction", "known_error": "This sort of defect wasn't checked systematically, but donors' levels deeper than 0.1 eV were 0.3 eV from measured ones on average, and anion vacancies' 0.5 eV."}, "notes": ["Charges from +1 to −1 were calculated, in a supercell of 112 atoms whose images lie 11.9 Å apart. There, at one mean-value k-point, away from Γ, VASP relaxed 13 defect structures with PBEsol, and then, with r²SCAN, the best at each charge that the defect held. A relaxation stops, often at its first step in the second functional, once it is predicted to gain under 4 meV more in the first or 8 meV in the second, and that gain is counted. One that runs out of steps may have up to 50 meV left. The size correction (after Kumagai and Oba) uses a static permittivity of 20 to 27 by axis.", "Only its likeliest places were calculated, so a lower one may have been missed. Only the nearest neighbours are listed, so longer bonds may be left out.", "In such a compound of Ti, HSE06's gap may be too wide as well as too narrow, and the levels' depths err with it.", "The remaining notes are on the crystal's structure and ground state.", "The gap in r²SCAN is typically 20 to 30% too narrow, by our tests."], "values": {"host_band_gap_eV": 4.16, "stable_charges": [1, 0], "transition_levels": [{"charges": "+1/0", "above_valence_band_eV": 3.62, "below_conduction_band_eV": 0.54}]}, "structure": {"cell": {"a": 5.999, "c": 8.38}, "sites": [["Zn", "4a", 0, 0.2432, 0], ["Zn", "4c", 0.2534, 0.2534, 0.625], ["Ti", "4b", 0.5, 0.2376, 0], ["O", "8d", 0.0244, 0.2646, 0.2503], ["O", "8d", 0.265, 0.4844, 0.0168]], "relaxed_in": "r²SCAN", "starting_structure": "a measured one from the Crystallography Open Database"}, "ground_state": {"method": "r²SCAN", "program": "our DFT code", "energy_above_hull_meV_per_atom": 13, "magnetic_order": "none"}, "notes_on_the_results": {"notes": ["VASP then ran HSE06 on three of the defect's structures and on the perfect cell, with the atoms held. Those are the states that were stable in r²SCAN or might become so, and the hybrid hasn't tested any other charge. The valence-band top is the perfect cell's highest level, moved by r²SCAN's step from its k-point to the true top, and the gap of 4.2 eV is HSE06's by our DFT code.", "As the Fermi level rises through the gap, the defect's charge goes from +1 to 0. (+1/0) lies 3.62 eV above the valence-band top and 0.54 eV below the conduction-band bottom. No negative state was found to be stable in the gap (though the crossing (0/−1) lies only 0.27 eV inside the conduction band).", "Counting from the valence-band top, the study from r²SCAN's energies, in the same gap, has (+1/0) at 3.57 eV; (0/−1) unsettled at 4.13 eV. That study's energy at a charge of 0 isn't plain r²SCAN's, whose self-interaction tends to spread a carrier. The trapped electron's energy is taken from its orbital, as calculated in the same structure without that carrier.", "At a charge of +1, it has 1 O at 0.98 Å. At a charge of 0, with one unpaired electron and 71% of the atoms' spin on one Ti, it has 1 O at 0.99 Å.", "With self-interaction taken out, the study in r²SCAN traps an electron 0.59 eV from the conduction-band bottom, at a charge of 0. Methods can differ by half an eV or more on such a carrier, even on one structure."]}, "run_times": {"this_property": ["Our DFT code, r²SCAN single point (28 atoms, 36 k-points): 11 s on 4 vCPUs (AMD EPYC 9R45).", "Our DFT code, HSE06 single point with band energies (28 atoms, 32 k-points, bands at 3 k-points): 2.1 min on 16 vCPUs (AMD EPYC).", "Our DFT code, r²SCAN single point with band energies (28 atoms, 64 k-points, bands at 4 k-points): 30 s on 4 vCPUs (AMD EPYC).", "Our DFT code, r²SCAN DFPT Γ-point phonons, permittivity and Born charges with their ground state (28 atoms, 64 k-points, further k-points of its own for the field's response): 11 min on 4 vCPUs (Intel Xeon Platinum 8259CL).", "pydefect, finite-size charge corrections, 18 runs: 2 to 3 s each on 4 vCPUs, summing to 39 s.", "Its runs, timed or not, include those on the perfect crystal, and the semilocal search for the defect's structures."]}}